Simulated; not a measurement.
{"formula": "Tl4HgF4", "space_group": "I4/m", "property": "relaxed structure and formation energy", "method": {"name": "r²SCAN+rVV10", "program": "our DFT code"}, "notes": ["A learned potential took the relaxation's first steps, and DFT finished it. No distortion of lower symmetry was looked for, except any that an order of spins or orbitals brings, so the crystal may be unstable against one.", "The values with spin–orbit coupling rest on a further run, with no atom moved. All the others leave it out. In our tests on six compounds, our DFT code and VASP differed by 0.01 eV per atom on average in the coupling's effect on the formation energy.", "The hull is built from a list of measured and predicted phases of these elements, in the same method. Most of those were relaxed by a learned potential and then loosely by DFT, which in a few left the potential's cell as it was.", "Without spin–orbit coupling, which lowers free atoms of Tl, Pb, Bi and Po, the cohesive energy is too high.", "The formation energy is relative to hcp Tl, solid Hg and F₂ molecules.", "Without spin–orbit coupling, the gap in r²SCAN+rVV10 of a halide of Tl or Pb is typically about 10% too narrow.", "With spin–orbit coupling a gap in r²SCAN+rVV10 is usually too narrow, so it needn't be nearer the real one than the gap without."], "caution": "Some of these results are doubtful; see the notes after them.", "values": {"formation_energy_eV_per_atom": -1.628, "energy_above_hull_meV_per_atom": 51, "cohesive_energy_eV_per_atom": 3.15, "band_gap_eV": 2.19, "gap_is_direct": false, "least_direct_gap_eV": 2.71, "density_g_per_cm3": 9.17, "volume_Å3_per_atom": 22.01, "magnetic_order": "none", "formation_energy_with_spin_orbit_eV_per_atom": -1.544, "band_gap_with_spin_orbit_eV": 2.06, "least_direct_gap_with_spin_orbit_eV": 2.59, "dimensions_of_bonding": 3, "is_polar": false, "nearest_neighbours_Å": {"Tl–F": 2.47, "Hg–F": 3.17}, "neighbours": {"Tl": "4 F (1 at 2.47, 1 at 2.49 and 2 at 2.64 Å) [TlF₄, all to one side, with angles of 69, 78, 79 and 152°]", "Hg": "4 F at 3.17 Å [HgF₄ square]", "F": "4 Tl (1 at 2.47, 1 at 2.49 and 2 at 2.64 Å) and 1 Hg at 3.17 Å"}, "shortest_distances_of_other_pairs_Å": {"Tl–Hg": 3.7, "Tl–Tl": 3.77}, "lowest_mixture_of_other_formulas": [{"formula": "TlF", "space_group": "Pbcm", "share_of_atoms": 0.889, "formation_energy_eV_per_atom": -1.889, "structure_is_from": "the Materials Project"}, {"formula": "Hg", "share_of_atoms": 0.111}], "energy_above_that_mixture_meV_per_atom": 51}, "structure": {"cell": {"a": 8.8, "c": 5.115}, "sites": [["Tl", "8h", 0.2124, 0.4043, 0], ["Hg", "2a", 0, 0, 0], ["F", "8h", 0.0641, 0.6459, 0]], "relaxed_in": "r²SCAN+rVV10", "before_relaxation": {"source": "a calculated one from the Alexandria database", "space_group": "I4/m", "cell": {"a": 10.042, "c": 5.367}, "sites": [["Tl", "8h", 0.1284, 0.3441, 0], ["Hg", "2a", 0, 0, 0], ["F", "8h", 0.1189, 0.5958, 0]]}}, "notes_on_the_results": {"notes": ["The crystal's relaxation moved far from the starting structure.", "Through its 4 F, Tl shares edges with 5 Tl, and corners with 2 Tl (Tl–F–Tl 152°) and 4 Hg. Through its 4 F, Hg shares corners with 16 Tl.", "The crystal's strongest bonds, judged by their lengths, formed chains before its relaxation, and now form a three-dimensional network. A bond that joins them, Hg–F, has shortened from 4.23 to 3.17 Å.", "No moments survive from a start with parallel spins.", "The band gap is indirect, from the zone-boundary point k = (0.5, 0.5, 0) to the zone-boundary point k = (0.5, 0, 0.5). The least direct gap lies at the zone-boundary point k = (0.5, 0, 0.5). Here k is in the reciprocal axes of the conventional cell."], "on_the_method": {"known_error": "On compounds with a large volume per atom in our tests, it missed measured formation enthalpies by 0.06 eV per atom and volumes by 1.7% on average. Its competing phases and elements may have used any of our builds. Put on one zero, their energies agreed within 0.13 meV per atom in nine of ten, but about one magnetic run in fifty ended in another state."}}, "run_times": {"relaxation_and_ground_state": ["The learned potential PET-MAD, first guess at the structure, which DFT may not use (9 atoms): 11 s on 4 vCPUs (Intel Xeon).", "Our DFT code, r²SCAN+rVV10 single point, 2 runs (9 atoms): 5 s (32 k-points) and 10 s (45 k-points, spin-polarised) on 4 vCPUs (Intel Xeon).", "Our DFT code, r²SCAN+rVV10 relaxation, 2 runs (9 atoms, 45 k-points): 6 s (2 steps) and 20 s (11 steps) on 4 vCPUs (Intel Xeon).", "Our DFT code, r²SCAN+rVV10 relaxation (9 atoms, 180 k-points, 2 steps): 5 s on 16 vCPUs (Intel Xeon).", "Our DFT code, r²SCAN+rVV10 single point with band energies, 2 runs (9 atoms, 45 k-points): 6 s (bands at 14 k-points) and 11 s (bands at 44 k-points) on 4 vCPUs (Intel Xeon).", "Our DFT code, r²SCAN+rVV10+SOC single point with band energies, 2 runs (9 atoms, 32 k-points): 4 s (bands at 9 k-points) and 4 s (with a search for the band edges over many further k-points) on 16 vCPUs.", "Together these used 8.1 vCPU-minutes."]}}